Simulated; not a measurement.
{"material": "ZnO with Mn on 25% of the cation sites, stress-free", "wanted": "its permittivity, stiffness and piezoelectric constants", "series": ["ZnO with 12 X on cation sites, in a cell of 48 formula units, stress-free: the element X changes", "ZnO with n Mn on cation sites, in a cell of 48 formula units, stress-free: the number n changes"], "method": "Plane-wave PAW DFT in our DFT code, at 0 K, in a neutral periodic cell of 48 formula units, Zn36Mn12O48, with a smooth cutoff centred at 570 eV (510 in HSE06). Structures were searched with the learned potential PET-MAD, and relaxed on the forces of r²SCAN+rVV10. The cations are in one fixed quasi-random arrangement. The cell's a and c are relaxed, and it keeps its hexagonal shape. The moments of Mn start high and parallel, and there is no Hubbard U. Values in r²SCAN, PBEsol, LDA and HSE06 are each relaxed again in that functional, on its own lattice. Gaps are between the last filled and the first empty level on four k-points that include Γ, after a search for lower electronic states. Optical permittivities and Born charges are by perturbation theory, on k-points that our DFT code refines. The ions' harmonic response, the stiffness and the Berry phases are by finite differences on a shifted 2×2×2 k-mesh, and in HSE06 on those four points.", "definitions": "Permittivities are relative and at fixed strain, stiffnesses are at fixed field, and piezoelectric constants are the proper ones. All are those of one domain, with no part from moving walls, hopping defects or a change of phase. Axis 3 is c, from a cation to the anion that it bonds along c, and the tensors are averaged about it. d33f = e33/C33 and e31f = e31 − e33·C13/C33 are a clamped film's, kt² = e33²/(e33² + ε₀·ε33·C33), and the sound speed is the longitudinal one at open circuit. The effective polar frequency is that at which one vibration with all the Born charges' strength would give the ions' part of the permittivity. The shifts are means along axis 3, for a field or a strain along it, and linearity is tested only there. Coordinations are Hoppe's effective ones.", "known_errors": ["Mean errors of r²SCAN+rVV10 against measurements at room temperature, with marks that were set beforehand: undoped wurtzites' stiffness, 5% on 15 values (mark 10%); undoped wurtzites' piezoelectric constants, 17% on 6 values (mark 20%); undoped wurtzites' static permittivity, 8% on 5 values (mark 15%); d33 in wurtzite alloys other than AlScN, 57% on 4 values (mark 30%), which misses; their gain in d33, 37% on 6 changes with doping (mark 50%); wurtzites' optical permittivity, 12% on 11 values (mark 10%) and 37% on 5 changes with doping (mark 50%), which misses.", "For ZnO and its alloys alone, the sizes were off by these amounts: static permittivity +12 to +18% (2 values); constants e +9 to +43% (3 values); constants d +71 to +122% (2 values); stiffness −19 to +14% (5 values); optical permittivity +13 to +20% (7 values).", "Most alloys' measured values are films' or resonators', and laboratories differ by up to about half, so that error may not all be the method's. Strained films, GaN's piezoelectric constants and hosts other than AlN, GaN and ZnO weren't checked against measurements.", "Against denser k-meshes, in three alloys, the semilocal permittivities, stiffnesses and e33 moved by 0.2% at most, and the shears' e by under 2%.", "In 8 polar cells VASP, along our DFT code's patterns of shifts, differed on average by 12.6% in the ions' part of ε33, 1.2% in e33 and 0.3% in C33.", "In 12 nitride alloys, the standard deviation between two or three quasi-random arrangements was 0 to 8% in e33, 1 to 12% in d33f and 0 to 5% in ε33."], "doubts": ["Some of these results are doubtful; see the notes after them."], "phases": {"wurtzite": {"static_permittivity_33": {"HSE06": 9.3}, "static_permittivity_11": {"HSE06": 8.33}, "optical_permittivity_33": {"HSE06": 3.87}, "optical_permittivity_11": {"HSE06": 3.81}, "e33_C_per_m2": {"HSE06": 1.19}, "e31_C_per_m2": {"HSE06": -0.57}, "e15_C_per_m2": {"HSE06": -0.42}, "d33_pm_per_V": {"HSE06": 12.2}, "d31_pm_per_V": {"HSE06": -5.9}, "d15_pm_per_V": {"HSE06": -11.0}, "d33f_pm_per_V": {"HSE06": 6.03}, "e31f_C_per_m2": {"HSE06": -1.2}, "thickness_coupling_kt2_percent": {"HSE06": 8.0}, "C33_GPa": {"HSE06": 197}, "C11_GPa": {"HSE06": 197}, "C12_GPa": {"HSE06": 118}, "C13_GPa": {"HSE06": 105}, "C44_GPa": {"HSE06": 38}, "sound_speed_along_c_km_per_s": {"HSE06": 6.35}, "gap_eV": {"r²SCAN+rVV10": 0.02, "r²SCAN": 0.02, "PBEsol": 0.0, "LDA": 0.0, "HSE06": 1.21}, "lattice_constants_A": {"r²SCAN+rVV10": [3.261, 5.238], "r²SCAN": [3.271, 5.255], "PBEsol": [3.255, 5.258], "LDA": [3.212, 5.198], "HSE06": [3.287, 5.262]}, "no_value": {"r²SCAN+rVV10": "Its gap is under 0.3 eV, so no response was calculated.", "r²SCAN": "Its gap is under 0.3 eV, so no response was calculated.", "PBEsol": "Its gap is under 0.3 eV, so no response was calculated.", "LDA": "Its gap is under 0.3 eV, so no response was calculated."}, "what_explains_them_in_r²SCAN+rVV10": {"c_over_a": 1.607, "mean_u": 0.3803, "least_and_most_buckling_of_a_column_A": [0.56, 0.65], "volume_per_cation_site_A3": 24.12, "density_g_per_cm3": 5.424, "by_element": {"Zn": {"coordination": 4.0, "bond_A": 1.97, "bader_charge_e": 1.28}, "Mn": {"coordination": 4.0, "bond_A": 2.037, "bader_charge_e": 1.43}, "O": {"coordination": 4.0, "bond_A": 1.985, "bader_charge_e": -1.32}}, "moment_muB": 60.0}}}, "changes": {"from": "ZnO, stress-free", "the wurtzite phase's static permittivity along c": {"HSE06": 0.26, "methods_agree_on_the_sign": "only one method"}, "the wurtzite phase's e33, in C/m²": {"HSE06": 0.03, "methods_agree_on_the_sign": "only one method"}, "the wurtzite phase's d33 with its plane clamped, in pm/V": {"HSE06": 0.73, "methods_agree_on_the_sign": "only one method"}, "the wurtzite phase's thickness coupling kt², in %": {"HSE06": 0.9, "methods_agree_on_the_sign": "only one method"}, "the wurtzite phase's C33, in GPa": {"HSE06": -22, "methods_agree_on_the_sign": "only one method"}}, "r²SCAN+rVV10_structure_of_the_wurtzite_phase": {"cell_A": [[9.782, 0.0, 0.0], [0.0, 11.295, 0.0], [0.0, 0.0, 10.477]], "fractional_positions": {"Zn": "0.9992 0.0024 0.9994; 0.1641 0.2508 0.0013; 0.9994 0.1655 0.2499; 0.1645 0.4151 0.2480; 0.9972 0.0010 0.5000; 0.1614 0.2510 0.4992; 0.9978 0.1674 0.7506; 0.1636 0.4165 0.7523; 0.9990 0.4986 0.9985; 0.9999 0.6672 0.2517; 0.1631 0.9183 0.2517; 0.9982 0.4998 0.5020; 0.1625 0.7507 0.5001; 0.9966 0.6657 0.7474; 0.1626 0.9178 0.7482; 0.3308 0.1693 0.2535; 0.5018 0.4149 0.2514; 0.5032 0.2493 0.4977; 0.3322 0.4985 0.0023; 0.5014 0.7487 0.9980; 0.5013 0.9185 0.2520; 0.5030 0.7502 0.5020; 0.5024 0.9164 0.7485; 0.8338 0.2497 0.9986; 0.6685 0.1646 0.2538; 0.6697 0.9988 0.5006; 0.8338 0.2494 0.5020; 0.6694 0.1653 0.7474; 0.8356 0.4162 0.7509; 0.6683 0.5018 0.9987; 0.8348 0.7498 0.9986; 0.8360 0.9174 0.2510; 0.6702 0.5006 0.5023; 0.8340 0.7504 0.5004; 0.6710 0.6689 0.7507; 0.8357 0.9168 0.7480", "Mn": "0.1605 0.7492 0.9984; 0.3322 0.9989 0.0042; 0.5026 0.2519 0.0044; 0.3331 0.9989 0.4960; 0.3302 0.1668 0.7468; 0.5042 0.4175 0.7484; 0.3331 0.6669 0.2492; 0.3313 0.4973 0.4958; 0.3324 0.6694 0.7488; 0.6708 0.9975 0.0002; 0.8355 0.4143 0.2498; 0.6689 0.6688 0.2495", "O": "0.9997 0.0012 0.1883; 0.1647 0.2490 0.1904; 0.9978 0.1660 0.4386; 0.1587 0.4149 0.4361; 0.9989 0.0030 0.6883; 0.1593 0.2529 0.6876; 0.9997 0.1678 0.9394; 0.1660 0.4166 0.9414; 0.0039 0.5034 0.1870; 0.1618 0.7538 0.1931; 0.9983 0.6649 0.4404; 0.1592 0.9153 0.4397; 0.9998 0.4999 0.6903; 0.1593 0.7524 0.6889; 0.9934 0.6614 0.9354; 0.1612 0.9194 0.9361; 0.3323 0.0015 0.1998; 0.5010 0.2473 0.1989; 0.3315 0.1731 0.4425; 0.5071 0.4158 0.4405; 0.3331 0.9937 0.6915; 0.5050 0.2467 0.6863; 0.3293 0.1703 0.9423; 0.5005 0.4223 0.9428; 0.3337 0.4941 0.1922; 0.5002 0.7564 0.1861; 0.3331 0.6723 0.4454; 0.5066 0.9144 0.4401; 0.3278 0.4969 0.6909; 0.5063 0.7509 0.6900; 0.3352 0.6642 0.9450; 0.5000 0.9129 0.9366; 0.6683 0.9995 0.1946; 0.8327 0.2439 0.1873; 0.6692 0.1649 0.4422; 0.8336 0.4152 0.4441; 0.6687 0.9991 0.6898; 0.8336 0.2510 0.6903; 0.6707 0.1677 0.9356; 0.8328 0.4157 0.9404; 0.6635 0.4981 0.1870; 0.8394 0.7535 0.1871; 0.6681 0.6661 0.4438; 0.8342 0.9154 0.4396; 0.6746 0.5041 0.6904; 0.8343 0.7520 0.6884; 0.6685 0.6676 0.9400; 0.8403 0.9136 0.9362"}}, "notes_on_the_results": {"doubts": ["In the wurtzite phase our DFT code warned of lower_energy_magnetic_state."]}, "run_times": ["one phase's search with PET-MAD, and its r²SCAN+rVV10 relaxations in our DFT code, 2 runs (96 atoms): 242 to 623 s each on 8 vCPUs (Intel Xeon).", "r²SCAN+rVV10 relaxations and responses to fields and strains, for 1 phase, in our DFT code (96 atoms): 335 s on 16 vCPUs (AMD EPYC).", "the phases relaxed again in r²SCAN, in our DFT code, with steps from PET-MAD (96 atoms): 158 s on 8 vCPUs (AMD EPYC).", "r²SCAN relaxations and responses to fields and strains, for 1 phase, in our DFT code (96 atoms): 206 s on 16 vCPUs (AMD EPYC).", "the phases relaxed again in PBEsol, in our DFT code, with steps from PET-MAD (96 atoms): 61 s on 8 vCPUs (AMD EPYC).", "PBEsol relaxations and responses to fields and strains, for 1 phase, in our DFT code (96 atoms): 182 s on 16 vCPUs (AMD EPYC).", "the phases relaxed again in LDA, in our DFT code, with steps from PET-MAD (96 atoms): 340 s on 8 vCPUs (Intel Xeon).", "LDA relaxations and responses to fields and strains, for 1 phase, in our DFT code (96 atoms): 240 s on 16 vCPUs (Intel Xeon).", "HSE06 relaxations and responses to fields and strains, for 1 phase, in our DFT code (96 atoms): 574 s on one H100."]}